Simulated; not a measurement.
{"formula": "MgTiNi2Sb2", "space_group": "I-42d", "property": "elastic stiffness", "method": {"name": "r²SCAN, from the stresses under strains of about 1% with the atoms relaxed, at 0 K", "program": "dft", "known_error": "In our tests of r²SCAN on semiconductors and insulators without moments, the bulk modulus was typically 6% from the measured one (167 crystals), and the shear modulus 4%, mostly too high (57)."}, "notes": ["The constants are the independent ones, in Voigt's notation, with x along a and y in the plane of a and b.", "The first three moduli are a polycrystal's, as Hill's means of Reuss's and Voigt's bounds, and they give the sound speeds and the Debye temperature. The hydrostatic bulk modulus is a single crystal's, in the limit of zero pressure. The minimum conductivity is Cahill's estimate of what vibrations alone would carry in the same solid fully disordered, at high temperature, and isn't the crystal's.", "An elastically stable crystal can still have unstable vibrations.", "The values leave out spin–orbit coupling."], "caution": "The crystal's structure or ground state is in some doubt; see the notes after the results.", "values": {"bulk_modulus_GPa": 116, "shear_modulus_GPa": 72.5, "young_modulus_GPa": 180, "poisson_ratio": 0.24, "elastically_stable": true, "elastic_constants_GPa": {"C11": 210, "C12": 69.8, "C13": 66.9, "C33": 213, "C44": 73.9, "C66": 71.2}, "density_g_per_cm3": 6.81, "hydrostatic_bulk_modulus_GPa": 116, "bulk_modulus_bounds_GPa": [116, 116], "shear_modulus_bounds_GPa": [72.5, 72.5], "universal_anisotropy_index": 0.0, "bulk_over_shear_modulus": 1.6, "young_moduli_along_x_y_z_GPa": [177, 177, 182], "linear_compressibilities_along_x_y_z_per_TPa": [2.88, 2.88, 2.88], "longitudinal_sound_speed_km_per_s": 5.59, "transverse_sound_speed_km_per_s": 3.26, "mean_sound_speed_km_per_s": 3.62, "debye_temperature_K": 414, "minimum_lattice_thermal_conductivity_W_per_m_K": 1.0}, "structure": {"cell": {"a": 5.952, "c": 11.931}, "sites": [["Mg", "4a", 0, 0, 0], ["Ti", "4b", 0, 0, 0.5], ["Ni", "8d", 0.2689, 0.25, 0.125], ["Sb", "8c", 0, 0, 0.2468]], "relaxed_in": "r²SCAN", "starting_structure": "a calculated one from the Open Quantum Materials Database"}, "ground_state": {"method": "r²SCAN", "program": "dft", "energy_above_hull_meV_per_atom": 0, "magnetic_order": "none"}, "notes_on_the_results": {"notes": ["The remaining notes are on the crystal's structure and ground state.", "Without spin–orbit coupling, a narrow gap in r²SCAN of a compound of Sb, Te, Hg or Tl can be too wide as well as too narrow."]}, "run_times": {"this_property": ["r²SCAN relaxation in a fixed cell for the elastic constants, 4 runs (12 atoms, 12×12×12 k-mesh): from 3.9 min (4 steps) to 11 min (5 steps) on 16 vCPUs (AMD EPYC), summing to 27 min."]}}